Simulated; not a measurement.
{"formula": "C10H8F2O2", "space_group": "P-1", "property": "orbital make-up of the electronic states", "method": {"name": "r²SCAN+rVV10, with Löwdin's projections of the states", "program": "our DFT code", "known_error": "In our tests on 61 crystals, our DFT code and VASP agreed within 0.05 eV on a centre and 1 point on a share nine times in ten, but another choice of orbitals often changes a share by 10 to 60% of itself, and typically moves a centre by 0.1 eV, or by 0.3 for an early metal's d and 0.7 for a metal's p."}, "notes": ["Our DFT code projects the states on free atoms' orbitals, made orthogonal by Löwdin's method, and our own script averages over energy, so counts and shares are approximate.", "A shell's centre is the mean energy of the middle 80% of its filled states, over all its element's atoms, and its marks are the means around their 10% and 90% points. Its count includes its share of the bonds, so a formally empty shell has one too.", "What a shell has below the lowest energy that is counted, as in the 2s bands of N, O and F, is left out, so its count can be short.", "Energies are from the valence-band top, and states are counted down to −12 eV. A shell may have gaps between its marks, so its centre is a mean and needn't be a level. Weight in a distant band can pull a mark far out, and the centre too.", "The shares of the highest filled and the lowest empty state are means over any states that are degenerate with them. Those within 0.3 eV can differ, since a flatter band nearby can outweigh that state.", "The rest of the states lies in shells that aren't named, such as most elements' outer s, or in no orbital, as between the atoms.", "The remaining notes are on the crystal's structure and ground state.", "In a crystal of molecules, the gap in r²SCAN+rVV10 was typically 35 to 45% narrower than by G₀W₀ in our tests."], "values": {"filled_shells": {"C 2p": {"electrons_per_atom": 2.5, "centre_eV": -3.95, "lower_mark_eV": -8.1, "upper_mark_eV": -0.5}, "H 1s": {"electrons_per_atom": 0.7, "centre_eV": -5.38, "lower_mark_eV": -8.9, "upper_mark_eV": -1.1}, "O 2p": {"electrons_per_atom": 4.4, "centre_eV": -3.37, "lower_mark_eV": -7.0, "upper_mark_eV": -0.5}, "F 2p": {"electrons_per_atom": 5.3, "centre_eV": -5.25, "lower_mark_eV": -8.6, "upper_mark_eV": -2.0}}, "shares_within_0.3_eV_of_the_valence_band_top_percent": {"C 2p": 55, "O 2p": 28, "F 2p": 12, "H 1s": 2, "the rest": 3}, "shares_within_0.3_eV_of_the_conduction_band_bottom_percent": {"C 2p": 61, "O 2p": 27, "H 1s": 1, "the rest": 10}, "shares_of_the_highest_filled_state_percent": {"C 2p": 52, "O 2p": 32, "F 2p": 12, "H 1s": 2, "the rest": 3}, "shares_of_the_lowest_empty_state_percent": {"C 2p": 62, "O 2p": 27, "H 1s": 1, "the rest": 9}}, "structure": {"cell": {"a": 5.961, "b": 6.273, "c": 10.493, "alpha": 93.58, "beta": 101.73, "gamma": 92.96}, "sites": [["C", "2i", 0.0369, 0.4262, 0.287], ["C", "2i", 0.0241, 0.2336, 0.1802], ["C", "2i", 0.0595, 0.9227, 0.7254], ["C", "2i", 0.0427, 0.7325, 0.621], ["C", "2i", 0.0862, 0.7522, 0.9577], ["C", "2i", 0.2131, 0.2236, 0.4352], ["C", "2i", 0.1975, 0.0334, 0.3308], ["C", "2i", 0.2939, 0.3826, 0.3429], ["C", "2i", 0.2791, 0.1918, 0.2368], ["C", "2i", 0.4372, 0.6902, 0.0961], ["H", "2i", 0.0282, 0.4183, 0.7335], ["H", "2i", 0.2003, 0.0435, 0.7544], ["H", "2i", 0.2594, 0.8766, 0.3504], ["H", "2i", 0.4331, 0.5054, 0.3706], ["H", "2i", 0.4078, 0.1635, 0.1786], ["H", "2i", 0.3812, 0.53, 0.1165], ["H", "2i", 0.3832, 0.3032, 0.9109], ["H", "2i", 0.4072, 0.8061, 0.1713], ["O", "2i", 0.0111, 0.2522, 0.9512], ["O", "2i", 0.3132, 0.7384, 0.9697], ["F", "2i", 0.2034, 0.6933, 0.5482], ["F", "2i", 0.3073, 0.2146, 0.5645]], "relaxed_in": "r²SCAN+rVV10", "starting_structure": "a measured one from the Crystallography Open Database"}, "ground_state": {"method": "r²SCAN+rVV10", "program": "our DFT code", "energy_above_hull_meV_per_atom": 505, "magnetic_order": "none"}, "notes_on_the_results": {"notes": ["The remaining notes are on the crystal's structure and ground state.", "Its volume ends 7% smaller than in the measured structure from which it began. The calculation leaves out thermal and zero-point expansion."]}, "run_times": {"this_property": ["Our DFT code, r²SCAN+rVV10 single point with density of states (44 atoms, 60 k-points, 540-point k-mesh for the density of states): 1.8 min on 16 vCPUs (Intel Xeon)."]}}